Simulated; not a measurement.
{"material": "amorphous Al₀.₈Si₀.₂O₁.₆ on SiGe", "family": "amorphous insulators on silicon, germanium and other cubic channels", "design": {"channel": "SiGe", "host": "Al", "guest": "Si", "share": 0.2, "nitrogen": 0}, "what": "one periodic stack of amorphous Al₀.₈Si₀.₂O₁.₆ and SiGe(001), with two interfaces", "formula": "Al44Ge44O104Si55", "method": "A stack is periodic, with two abrupt interfaces on SiGe(001), and has no native oxide, interlayer, hydrogen or fixed charge. The insulator has just enough extra anions to take the electrons of the faces' cut bonds. The channel is an unstrained, ordered cell of eight atoms, and not a random alloy. The insulator was melted and quenched between the faces by the learned potential PET-MAD, with every mass set to 25 u, under restraints that keep the channel whole, its back bonds free of anions, the anions apart and the film unpolarised. Then r²SCAN relaxed it for up to about eight steps at one k-point, with the channel's inner planes held, and lined up the two sides by the potentials at their atoms. The insulator's edges are medians over 6 cells of the glass alone, which PET-MAD quenched and r²SCAN relaxed. They are from PBE0 with 1/ε∞ of exact exchange, in one snapshot of PET-MAD's zero-point and 300 K vibrations. The channel's edges are HSE06's at r²SCAN's lattice, with the valence edge raised as spin–orbit coupling raises r²SCAN's. The code is our DFT code, but for the channel's lattice and spin–orbit shift and the glass's ε∞, which are VASP's.", "check_against_measurements": {"summary": "This method failed its check, against internal photoemission from one group on 12 channels and photoemission from seven groups on silicon. Between channels, a change in the insulator's conduction edge over the channel's valence edge was 0.68 eV off (root mean square), where 0.5 was allowed and predicting no change gives 0.70. A change of insulator was 0.69 eV off for electrons, against 0.64, and 0.87 for holes, against 0.92. Without silica, both were about twice as far off as predicting no change. Against internal photoemission, the conduction edges of insulators other than silica lay 0.5 eV too low on silicon, on average, and 0.5 eV too high on germanium. Barriers for holes were 0.7 eV too high on average, and Al₂O₃'s and HfO₂'s on silicon 0.9 to 2.3 eV too high. Nine of the alloy channels weren't compared, SiGe among them. The channel's gap, which the barrier for electrons subtracts, is unchecked, as are the density, the permittivity and the bonds.", "properties": {}}, "caveats": ["The potential feels no long-range field, and it sets where the ions near the interface end up, and so the interface's dipole. Melting eight pairs again in r²SCAN moved their mean barriers by up to 0.7 eV, and the standard errors leave that out.", "A stack has a gap if r²SCAN gives it over 0.3 eV at its one k-point. The others are averaged in, and the mean is unsound if they are the majority.", "By our own rule, a cell is partly crystallised if its cations' strongest Bragg peak is over half a perfect crystal's. Glassy ones have 0.15 to 0.4 of it, and some lie between.", "The hybrid's gaps of these glasses can miss those of real films by about 2 eV either way. Silica's is 9.9 eV against a measured 8.9 (Afanas'ev and Stesmans, 2000)."], "this_stack": {"electron_barrier_ev": 2.842, "hole_barrier_ev": 3.808, "r2scan_gap_at_one_k_point_ev": 0.091}, "mean_of_all_stacks": {"electron_barrier_ev": 2.455, "hole_barrier_ev": 4.197, "percent_with_a_gap": 60.0}, "partly_crystallised": false, "strongest_bragg_peak_of_the_cations": 0.235, "mean_atom_of_the_channel_faces": {"bonds_to_insulator_anions": 1.875, "bonds_to_insulator_cations": 0.0, "bonds_along_the_face": 0.0, "share_with_under_four_bonds": 0.125}, "largest_force_left_ev_angstrom": 0.071, "quench_ps": 14.1, "structure_from_learned_potential": {"lattice_angstrom": [[11.106, 0.0, 0.0], [0.0, 11.106, 0.0], [0.0, 0.0, 32.549]], "sites_fractional": [["Si", 0.9806, 0.9755, 0.4358], ["Ge", 0.2662, 0.2754, 0.4315], ["Si", 0.0244, 0.5353, 0.4283], ["Ge", 0.2486, 0.7345, 0.4296], ["Si", 0.5282, 0.0407, 0.4285], ["Ge", 0.7391, 0.2433, 0.4247], ["Si", 0.4788, 0.4736, 0.4242], ["Ge", 0.7559, 0.7848, 0.4311], ["Si", 0.1195, 0.3815, 0.3875], ["Ge", 0.3782, 0.1328, 0.3863], ["Si", 0.1202, 0.8759, 0.3896], ["Ge", 0.3814, 0.6225, 0.3834], ["Si", 0.6168, 0.3721, 0.3816], ["Ge", 0.8877, 0.1204, 0.3881], ["Si", 0.6181, 0.89, 0.3853], ["Ge", 0.8732, 0.6321, 0.3878], ["Si", 0.0047, 0.2502, 0.3439], ["Ge", 0.2456, 0.0015, 0.3449], ["Si", 0.0035, 0.7522, 0.3434], ["Ge", 0.2456, 0.5013, 0.3419], ["Si", 0.5, 0.2475, 0.34], ["Ge", 0.7521, 0.0051, 0.3424], ["Si", 0.5054, 0.7525, 0.3428], ["Ge", 0.7465, 0.5033, 0.3431], ["Si", 0.1223, 0.125, 0.2986], ["Ge", 0.3778, 0.375, 0.2986], ["Si", 0.1223, 0.625, 0.2986], ["Ge", 0.3778, 0.875, 0.2986], ["Si", 0.6223, 0.125, 0.2986], ["Ge", 0.8778, 0.375, 0.2986], ["Si", 0.6223, 0.625, 0.2986], ["Ge", 0.8778, 0.875, 0.2986], ["Si", 0.0027, 0.0, 0.2559], ["Ge", 0.2472, 0.25, 0.2559], ["Si", 0.0027, 0.5, 0.2559], ["Ge", 0.2472, 0.75, 0.2559], ["Si", 0.5027, 0.0, 0.2559], ["Ge", 0.7472, 0.25, 0.2559], ["Si", 0.5027, 0.5, 0.2559], ["Ge", 0.7472, 0.75, 0.2559], ["Si", 0.1223, 0.375, 0.2133], ["Ge", 0.3778, 0.125, 0.2133], ["Si", 0.1223, 0.875, 0.2133], ["Ge", 0.3778, 0.625, 0.2133], ["Si", 0.6223, 0.375, 0.2133], ["Ge", 0.8778, 0.125, 0.2133], ["Si", 0.6223, 0.875, 0.2133], ["Ge", 0.8778, 0.625, 0.2133], ["Si", 0.0027, 0.25, 0.1706], ["Ge", 0.2472, 0.0, 0.1706], ["Si", 0.0027, 0.75, 0.1706], ["Ge", 0.2472, 0.5, 0.1706], ["Si", 0.5027, 0.25, 0.1706], ["Ge", 0.7472, 0.0, 0.1706], ["Si", 0.5027, 0.75, 0.1706], ["Ge", 0.7472, 0.5, 0.1706], ["Si", 0.1223, 0.125, 0.128], ["Ge", 0.3778, 0.375, 0.128], ["Si", 0.1223, 0.625, 0.128], ["Ge", 0.3778, 0.875, 0.128], ["Si", 0.6223, 0.125, 0.128], ["Ge", 0.8778, 0.375, 0.128], ["Si", 0.6223, 0.625, 0.128], ["Ge", 0.8778, 0.875, 0.128], ["Si", 0.9993, 0.9965, 0.0849], ["Ge", 0.2516, 0.2515, 0.0867], ["Si", 0.0107, 0.4909, 0.0863], ["Ge", 0.254, 0.7405, 0.0873], ["Si", 0.5079, 0.9966, 0.0895], ["Ge", 0.7553, 0.2457, 0.0816], ["Si", 0.5052, 0.4991, 0.0825], ["Ge", 0.7545, 0.7423, 0.0836], ["Si", 0.1303, 0.3704, 0.0419], ["Ge", 0.3947, 0.1304, 0.0501], ["Si", 0.1178, 0.8562, 0.0481], ["Ge", 0.3777, 0.6257, 0.0395], ["Si", 0.6284, 0.3743, 0.0392], ["Ge", 0.8876, 0.115, 0.0359], ["Si", 0.6129, 0.868, 0.0469], ["Ge", 0.8965, 0.6147, 0.0425], ["Si", 0.0597, 0.2088, 0.9984], ["Ge", 0.2521, 0.9969, 0.0199], ["Si", 0.0532, 0.7023, 0.9998], ["Ge", 0.2211, 0.526, 0.9973], ["Si", 0.5297, 0.2178, 0.0012], ["Ge", 0.7257, 0.9904, 1.0], ["Si", 0.4562, 0.7977, 0.0014], ["Ge", 0.7585, 0.5074, 0.9972], ["O", 0.8845, 0.143, 0.7562], ["O", 0.5382, 0.8892, 0.5411], ["O", 0.2679, 0.9982, 0.5208], ["O", 0.9144, 0.3337, 0.6967], ["Al", 0.0803, 0.3446, 0.8409], ["Al", 0.4143, 0.3868, 0.9339], ["Si", 0.054, 0.5707, 0.8744], ["O", 0.5617, 0.5353, 0.6654], ["Al", 0.7549, 0.2096, 0.862], ["O", 0.4615, 0.1201, 0.5554], ["O", 0.5595, 0.5418, 0.4574], ["Si", 0.3262, 0.2081, 0.8632], ["O", 0.7624, 0.806, 0.8238], ["O", 0.4181, 0.3154, 0.8819], ["O", 0.3352, 0.5311, 0.7], ["Al", 0.4461, 0.8988, 0.6709], ["O", 0.5532, 0.7337, 0.8094], ["O", 0.7466, 0.3701, 0.7554], ["Al", 0.2721, 0.7277, 0.8781], ["O", 0.2911, 0.2044, 0.6632], ["O", 0.7431, 0.8981, 0.9567], ["O", 0.048, 0.0326, 0.4742], ["Si", 0.9939, 0.3961, 0.662], ["Al", 0.5339, 0.0458, 0.8372], ["O", 0.0556, 0.0784, 0.6441], ["Al", 0.0628, 0.7312, 0.7318], ["O", 0.6479, 0.1907, 0.734], ["Al", 0.0529, 0.535, 0.5262], ["O", 0.1461, 0.5879, 0.7477], ["O", 0.5355, 0.5089, 0.748], ["Al", 0.2257, 0.9015, 0.5616], ["O", 0.419, 0.135, 0.7274], ["O", 0.57, 0.9293, 0.8689], ["O", 0.5542, 0.5048, 0.8429], ["O", 0.0038, 0.4343, 0.8887], ["Si", 0.2541, 0.8274, 0.7037], ["O", 0.4905, 0.3226, 0.7948], ["O", 0.2022, 0.566, 0.5301], ["O", 0.9366, 0.5288, 0.6514], ["O", 0.604, 0.1802, 0.858], ["Si", 0.4746, 0.4955, 0.7016], ["O", 0.4855, 0.6497, 0.5343], ["Al", 0.6262, 0.7935, 0.8547], ["O", 0.2431, 0.305, 0.8331], ["Al", 0.3229, 0.6639, 0.5235], ["O", 0.8963, 0.0007, 0.5995], ["O", 0.9712, 0.51, 0.4752], ["O", 0.4806, 0.3431, 0.7023], ["O", 0.6795, 0.7617, 0.4827], ["O", 0.732, 0.3516, 0.8403], ["O", 0.5785, 0.9856, 0.7862], ["O", 0.8473, 0.098, 0.8409], ["Al", 0.3359, 0.3717, 0.7924], ["O", 0.7588, 0.0075, 0.5315], ["O", 0.8584, 0.5623, 0.8097], ["Al", 0.4335, 0.0101, 0.5197], ["O", 0.4459, 0.2659, 0.966], ["O", 0.5525, 0.7213, 0.6185], ["O", 0.9704, 0.6972, 0.8695], ["Al", 0.5365, 0.5859, 0.8911], ["O", 0.3484, 0.5341, 0.7996], ["O", 0.0227, 0.9713, 0.9001], ["O", 0.7509, 0.678, 0.6635], ["O", 0.1135, 0.5116, 0.8321], ["O", 0.6567, 0.6968, 0.8964], ["O", 0.1555, 0.0997, 0.992], ["Al", 0.8467, 0.4261, 0.4978], ["Al", 0.5535, 0.0644, 0.74], ["O", 0.0126, 0.0012, 0.7892], ["O", 0.9883, 0.9669, 0.7087], ["Al", 0.8071, 0.24, 0.7197], ["O", 0.1553, 0.6321, 0.9026], ["O", 0.9609, 0.3225, 0.8046], ["O", 0.8517, 0.2169, 0.9062], ["O", 0.5709, 0.9708, 0.6952], ["Al", 0.0562, 0.0341, 0.5901], ["Al", 0.9234, 0.3465, 0.9279], ["O", 0.3187, 0.7765, 0.5654], ["O", 0.5165, 0.7698, 0.9589], ["O", 0.7414, 0.5395, 0.5158], ["Al", 0.5608, 0.3406, 0.8459], ["O", 0.9579, 0.4024, 0.5384], ["Si", 0.421, 0.2085, 0.6846], ["Al", 0.6626, 0.8383, 0.7787], ["Al", 0.1334, 0.8752, 0.7992], ["Si", 0.9186, 0.9976, 0.7499], ["O", 0.4678, 0.989, 0.4689], ["O", 0.958, 0.6385, 0.5529], ["O", 0.0315, 0.2676, 0.9551], ["O", 0.3915, 0.7795, 0.7005], ["O", 0.5179, 0.1573, 0.6503], ["O", 0.7859, 0.9136, 0.6666], ["Al", 0.9493, 0.1019, 0.8841], ["O", 0.3789, 0.3868, 0.4457], ["O", 0.627, 0.1168, 0.9879], ["O", 0.1288, 0.629, 0.4402], ["Al", 0.6037, 0.6199, 0.4992], ["Al", 0.2055, 0.6035, 0.7988], ["O", 0.212, 0.7362, 0.8267], ["O", 0.0662, 0.8864, 0.5617], ["O", 0.6331, 0.1333, 0.4431], ["Al", 0.4754, 0.7924, 0.5791], ["Si", 0.7873, 0.0736, 0.574], ["O", 0.2091, 0.8516, 0.9058], ["O", 0.2834, 0.4553, 0.9542], ["O", 0.1967, 0.8406, 0.7503], ["Al", 0.9445, 0.7916, 0.5744], ["O", 0.4584, 0.9288, 0.6179], ["O", 0.7168, 0.5539, 0.5995], ["Al", 0.5046, 0.5868, 0.798], ["O", 0.006, 0.7625, 0.9579], ["Al", 0.1869, 0.9992, 0.8837], ["O", 0.0085, 0.7639, 0.785], ["Al", 0.683, 0.0385, 0.6619], ["Si", 0.2089, 0.4769, 0.7185], ["Al", 0.9616, 0.1552, 0.8058], ["O", 0.7149, 0.6497, 0.9816], ["O", 0.215, 0.2273, 0.4794], ["O", 0.3959, 0.1193, 0.8334], ["O", 0.8344, 0.4339, 0.9579], ["O", 0.1235, 0.4337, 0.6828], ["Al", 0.9165, 0.0158, 0.662], ["O", 0.3503, 0.8959, 0.9928], ["Si", 0.6415, 0.6202, 0.6349], ["Al", 0.8888, 0.7102, 0.8179], ["O", 0.8727, 0.8835, 0.451], ["Al", 0.7703, 0.8033, 0.706], ["O", 0.198, 0.9706, 0.8334], ["O", 0.7918, 0.3123, 0.4696], ["O", 0.3075, 0.7505, 0.4789], ["Al", 0.0526, 0.8058, 0.9094], ["O", 0.254, 0.1364, 0.8983], ["O", 0.8272, 0.2107, 0.5708], ["O", 0.7843, 0.7769, 0.5585], ["Al", 0.6915, 0.8689, 0.5256], ["O", 0.7997, 0.9135, 0.7514], ["O", 0.0518, 0.1876, 0.8546], ["O", 0.1476, 0.7473, 0.6853], ["O", 0.9504, 0.7571, 0.6261], ["Al", 0.8259, 0.4155, 0.7999], ["O", 0.5368, 0.4791, 0.9288], ["O", 0.4114, 0.6718, 0.8817], ["O", 0.0678, 0.1534, 0.5526], ["Al", 0.2131, 0.0723, 0.6508], ["Al", 0.1517, 0.1076, 0.5056], ["O", 0.6715, 0.0538, 0.6062], ["O", 0.2194, 0.0087, 0.6009], ["Al", 0.669, 0.7586, 0.9468], ["O", 0.0138, 0.3269, 0.6195], ["O", 0.8044, 0.1319, 0.6767], ["Al", 0.9698, 0.2763, 0.5716], ["Si", 0.9011, 0.6643, 0.659], ["O", 0.2849, 0.9589, 0.6811], ["O", 0.9182, 0.7145, 0.7069], ["Al", 0.5897, 0.336, 0.7502], ["Al", 0.7986, 0.6142, 0.5596], ["O", 0.6534, 0.7517, 0.7353], ["Al", 0.5104, 0.0765, 0.602], ["O", 0.2402, 0.3717, 0.751]]}, "structure_after_r2scan": {"lattice_angstrom": [[11.106, 0.0, 0.0], [0.0, 11.106, 0.0], [0.0, 0.0, 32.549]], "sites_fractional": [["Si", 0.9807, 0.9782, 0.4328], ["Ge", 0.2681, 0.2793, 0.4298], ["Si", 0.0218, 0.5344, 0.4268], ["Ge", 0.245, 0.7379, 0.4284], ["Si", 0.5278, 0.0402, 0.426], ["Ge", 0.7378, 0.2467, 0.4223], ["Si", 0.4831, 0.4745, 0.4201], ["Ge", 0.7554, 0.7859, 0.4291], ["Si", 0.1187, 0.3805, 0.3866], ["Ge", 0.3753, 0.1329, 0.3853], ["Si", 0.1198, 0.877, 0.3876], ["Ge", 0.38, 0.6269, 0.3824], ["Si", 0.6176, 0.3709, 0.378], ["Ge", 0.886, 0.1233, 0.3863], ["Si", 0.6183, 0.8888, 0.3838], ["Ge", 0.8693, 0.6313, 0.3872], ["Si", 0.0052, 0.2504, 0.343], ["Ge", 0.2459, 0.0011, 0.3438], ["Si", 0.0019, 0.7511, 0.3434], ["Ge", 0.2456, 0.5013, 0.342], ["Si", 0.4983, 0.245, 0.3393], ["Ge", 0.7521, 0.0046, 0.3419], ["Si", 0.5053, 0.7529, 0.3419], ["Ge", 0.7476, 0.5032, 0.3418], ["Si", 0.1223, 0.125, 0.2986], ["Ge", 0.3778, 0.375, 0.2986], ["Si", 0.1223, 0.625, 0.2986], ["Ge", 0.3778, 0.875, 0.2986], ["Si", 0.6223, 0.125, 0.2986], ["Ge", 0.8778, 0.375, 0.2986], ["Si", 0.6223, 0.625, 0.2986], ["Ge", 0.8778, 0.875, 0.2986], ["Si", 0.0027, 0.0, 0.2559], ["Ge", 0.2472, 0.25, 0.2559], ["Si", 0.0027, 0.5, 0.2559], ["Ge", 0.2472, 0.75, 0.2559], ["Si", 0.5027, 0.0, 0.2559], ["Ge", 0.7472, 0.25, 0.2559], ["Si", 0.5027, 0.5, 0.2559], ["Ge", 0.7472, 0.75, 0.2559], ["Si", 0.1223, 0.375, 0.2133], ["Ge", 0.3778, 0.125, 0.2133], ["Si", 0.1223, 0.875, 0.2133], ["Ge", 0.3778, 0.625, 0.2133], ["Si", 0.6223, 0.375, 0.2133], ["Ge", 0.8778, 0.125, 0.2133], ["Si", 0.6223, 0.875, 0.2133], ["Ge", 0.8778, 0.625, 0.2133], ["Si", 0.0027, 0.25, 0.1706], ["Ge", 0.2472, 0.0, 0.1706], ["Si", 0.0027, 0.75, 0.1706], ["Ge", 0.2472, 0.5, 0.1706], ["Si", 0.5027, 0.25, 0.1706], ["Ge", 0.7472, 0.0, 0.1706], ["Si", 0.5027, 0.75, 0.1706], ["Ge", 0.7472, 0.5, 0.1706], ["Si", 0.1223, 0.125, 0.128], ["Ge", 0.3778, 0.375, 0.128], ["Si", 0.1223, 0.625, 0.128], ["Ge", 0.3778, 0.875, 0.128], ["Si", 0.6223, 0.125, 0.128], ["Ge", 0.8778, 0.375, 0.128], ["Si", 0.6223, 0.625, 0.128], ["Ge", 0.8778, 0.875, 0.128], ["Si", 0.9989, 0.9958, 0.0846], ["Ge", 0.2525, 0.2509, 0.0862], ["Si", 0.0096, 0.4905, 0.0859], ["Ge", 0.2536, 0.7409, 0.0868], ["Si", 0.5073, 0.9973, 0.0888], ["Ge", 0.7549, 0.2457, 0.0812], ["Si", 0.5046, 0.4996, 0.082], ["Ge", 0.7518, 0.7443, 0.0835], ["Si", 0.1297, 0.3685, 0.0408], ["Ge", 0.3935, 0.1296, 0.0479], ["Si", 0.1175, 0.8569, 0.047], ["Ge", 0.3763, 0.6259, 0.0379], ["Si", 0.6272, 0.3738, 0.0381], ["Ge", 0.8861, 0.1136, 0.0346], ["Si", 0.6103, 0.8687, 0.0448], ["Ge", 0.895, 0.6182, 0.0424], ["Si", 0.0579, 0.207, 0.9973], ["Ge", 0.2507, 0.9964, 0.0177], ["Si", 0.051, 0.7038, 0.9994], ["Ge", 0.2184, 0.524, 0.9967], ["Si", 0.5294, 0.2179, 0.9989], ["Ge", 0.7227, 0.9906, 0.9979], ["Si", 0.4531, 0.7979, 0.9994], ["Ge", 0.7577, 0.5111, 0.9972], ["O", 0.8731, 0.1469, 0.7574], ["O", 0.5233, 0.8856, 0.5394], ["O", 0.2647, 0.9996, 0.5181], ["O", 0.9117, 0.3356, 0.696], ["Al", 0.0716, 0.3467, 0.8413], ["Al", 0.4081, 0.3855, 0.9322], ["Si", 0.0485, 0.5723, 0.8736], ["O", 0.5549, 0.5404, 0.6632], ["Al", 0.7436, 0.2137, 0.8631], ["O", 0.4612, 0.1228, 0.5515], ["O", 0.5778, 0.5413, 0.4489], ["Si", 0.3187, 0.2092, 0.8602], ["O", 0.7535, 0.8086, 0.8208], ["O", 0.4091, 0.3176, 0.8788], ["O", 0.3279, 0.5415, 0.6972], ["Al", 0.4348, 0.9209, 0.6716], ["O", 0.5457, 0.7379, 0.8053], ["O", 0.7421, 0.377, 0.755], ["Al", 0.2658, 0.7298, 0.8765], ["O", 0.2772, 0.2097, 0.6592], ["O", 0.7375, 0.9, 0.9535], ["O", 0.0484, 0.0385, 0.4705], ["Si", 0.9876, 0.4011, 0.661], ["Al", 0.5251, 0.0505, 0.8338], ["O", 0.0386, 0.0757, 0.638], ["Al", 0.0564, 0.7348, 0.7309], ["O", 0.6388, 0.2035, 0.731], ["Al", 0.0456, 0.542, 0.5265], ["O", 0.1392, 0.5914, 0.746], ["O", 0.5287, 0.5138, 0.7456], ["Al", 0.2199, 0.8998, 0.5582], ["O", 0.4109, 0.1344, 0.7211], ["O", 0.5594, 0.9319, 0.8642], ["O", 0.5468, 0.5089, 0.8402], ["O", 0.998, 0.4356, 0.8878], ["Si", 0.2443, 0.8367, 0.7025], ["O", 0.4826, 0.3276, 0.7924], ["O", 0.1953, 0.5695, 0.5275], ["O", 0.9259, 0.5315, 0.6502], ["O", 0.594, 0.1839, 0.8551], ["Si", 0.4663, 0.5012, 0.6995], ["O", 0.4758, 0.6312, 0.5242], ["Al", 0.6166, 0.7955, 0.8521], ["O", 0.2327, 0.306, 0.8304], ["Al", 0.3203, 0.6631, 0.5217], ["O", 0.8873, 0.9803, 0.5847], ["O", 0.97, 0.5128, 0.4737], ["O", 0.4671, 0.3497, 0.6993], ["O", 0.673, 0.7624, 0.4788], ["O", 0.7235, 0.3548, 0.8398], ["O", 0.5723, 0.9927, 0.7821], ["O", 0.8366, 0.1018, 0.8423], ["Al", 0.327, 0.3734, 0.7905], ["O", 0.7312, 0.0118, 0.5253], ["O", 0.8516, 0.5667, 0.8083], ["Al", 0.4287, 0.0107, 0.5173], ["O", 0.447, 0.2643, 0.9628], ["O", 0.5458, 0.7258, 0.6155], ["O", 0.9659, 0.7002, 0.8685], ["Al", 0.5291, 0.5894, 0.8892], ["O", 0.3391, 0.536, 0.7969], ["O", 0.0152, 0.9736, 0.8989], ["O", 0.7449, 0.6867, 0.6604], ["O", 0.1036, 0.5135, 0.8303], ["O", 0.6498, 0.6996, 0.8936], ["O", 0.1546, 0.0991, 0.9887], ["Al", 0.845, 0.4289, 0.4965], ["Al", 0.5486, 0.0755, 0.7369], ["O", 0.0021, 0.0044, 0.7915], ["O", 0.9912, 0.9823, 0.7114], ["Al", 0.8009, 0.2485, 0.7206], ["O", 0.1542, 0.6302, 0.9002], ["O", 0.9527, 0.3252, 0.8045], ["O", 0.8408, 0.2223, 0.9067], ["O", 0.5706, 0.9848, 0.691], ["Al", 0.0453, 0.0287, 0.5845], ["Al", 0.9189, 0.3487, 0.9284], ["O", 0.3172, 0.7778, 0.5641], ["O", 0.5103, 0.7678, 0.9562], ["O", 0.7381, 0.5401, 0.5133], ["Al", 0.5512, 0.3451, 0.8445], ["O", 0.9536, 0.4049, 0.5373], ["Si", 0.4085, 0.2178, 0.6804], ["Al", 0.6528, 0.842, 0.7759], ["Al", 0.1266, 0.8768, 0.7991], ["Si", 0.9124, 0.003, 0.7519], ["O", 0.4691, 0.9903, 0.4669], ["O", 0.9469, 0.6474, 0.5493], ["O", 0.0265, 0.263, 0.9532], ["O", 0.3847, 0.7973, 0.6995], ["O", 0.5047, 0.1751, 0.645], ["O", 0.7934, 0.921, 0.664], ["Al", 0.9394, 0.1065, 0.886], ["O", 0.3827, 0.3898, 0.4419], ["O", 0.6275, 0.1183, 0.9846], ["O", 0.1303, 0.6254, 0.4339], ["Al", 0.6013, 0.6138, 0.4942], ["Al", 0.1961, 0.6048, 0.7978], ["O", 0.2046, 0.7387, 0.8246], ["O", 0.0638, 0.8824, 0.5561], ["O", 0.6322, 0.135, 0.4384], ["Al", 0.4636, 0.8135, 0.5833], ["Si", 0.7777, 0.0686, 0.5677], ["O", 0.2011, 0.8528, 0.9036], ["O", 0.2782, 0.4546, 0.9523], ["O", 0.1863, 0.8482, 0.7488], ["Al", 0.9282, 0.8077, 0.5717], ["O", 0.4504, 0.9432, 0.6177], ["O", 0.7083, 0.558, 0.5973], ["Al", 0.4938, 0.591, 0.7969], ["O", 0.0019, 0.7595, 0.9568], ["Al", 0.1788, 0.0009, 0.8825], ["O", 0.0002, 0.7674, 0.7834], ["Al", 0.6869, 0.0409, 0.6587], ["Si", 0.2034, 0.4833, 0.7164], ["Al", 0.9503, 0.1587, 0.8077], ["O", 0.7091, 0.6493, 0.9789], ["O", 0.2187, 0.2284, 0.4773], ["O", 0.3875, 0.1247, 0.8285], ["O", 0.8331, 0.4414, 0.9567], ["O", 0.1185, 0.4419, 0.6799], ["Al", 0.9161, 0.0281, 0.6676], ["O", 0.3468, 0.895, 0.9897], ["Si", 0.6348, 0.6258, 0.633], ["Al", 0.8817, 0.714, 0.8173], ["O", 0.8727, 0.8859, 0.4469], ["Al", 0.7675, 0.8096, 0.7038], ["O", 0.1934, 0.9735, 0.832], ["O", 0.7929, 0.317, 0.4663], ["O", 0.2945, 0.7569, 0.4783], ["Al", 0.0454, 0.8097, 0.9091], ["O", 0.25, 0.1366, 0.8955], ["O", 0.827, 0.2033, 0.5672], ["O", 0.7688, 0.7792, 0.5551], ["Al", 0.6746, 0.8669, 0.5226], ["O", 0.7959, 0.9169, 0.7487], ["O", 0.0418, 0.1905, 0.8554], ["O", 0.1416, 0.7523, 0.6839], ["O", 0.9432, 0.757, 0.6218], ["Al", 0.8189, 0.4194, 0.8007], ["O", 0.5298, 0.4773, 0.9245], ["O", 0.4076, 0.6781, 0.8768], ["O", 0.0634, 0.1554, 0.5495], ["Al", 0.1994, 0.0777, 0.6463], ["Al", 0.1506, 0.1108, 0.5036], ["O", 0.6679, 0.0576, 0.6036], ["O", 0.2085, 0.009, 0.5973], ["Al", 0.6635, 0.7596, 0.9451], ["O", 0.0053, 0.3302, 0.6183], ["O", 0.7999, 0.1394, 0.6764], ["Al", 0.9657, 0.2774, 0.5703], ["Si", 0.8952, 0.6693, 0.6562], ["O", 0.2689, 0.9673, 0.6779], ["O", 0.9139, 0.7222, 0.7038], ["Al", 0.5839, 0.347, 0.7493], ["Al", 0.7905, 0.6186, 0.5575], ["O", 0.6444, 0.7633, 0.7306], ["Al", 0.506, 0.0899, 0.5996], ["O", 0.2385, 0.3747, 0.7469]]}, "definitions": "The barrier for holes is the channel's valence edge less the insulator's, and that for electrons is the insulator's conduction edge less the channel's. By our own rule, the glass's valence edge passes over one filled level for every 20 anions, which in oxides usually puts it 0.2 to 0.7 eV under the highest, and with nitrogen can put it further. Its conduction edge passes over up to as many empty levels that are spread over fewer than ten atoms.", "run_times": ["r²SCAN and HSE06 on the channel's crystal in our DFT code (8 atoms): 40 s on 16 vCPUs (AMD EPYC).", "melt, quench and vibrations of the glass with PET-MAD, 6 runs (117 atoms): 1,820 to 1,961 s each on 4 vCPUs (AMD EPYC).", "r²SCAN relaxation of the glass in our DFT code, 6 runs (117 atoms): 81 to 266 s each on 16 vCPUs (AMD EPYC).", "levels of the glass in our DFT code, once with HSE06 and twice with dielectric-dependent PBE0, 6 runs (117 atoms): 115 to 319 s each on 16 vCPUs (AMD EPYC).", "melt and quench of the insulator on the channel with PET-MAD, 10 runs (247 atoms): 644 to 1,574 s each on 16 vCPUs (AMD EPYC, Intel Xeon).", "r²SCAN relaxation of the stack in our DFT code, 10 runs (247 atoms): 149 to 341 s each on 16 vCPUs (AMD EPYC, Intel Xeon)."]}